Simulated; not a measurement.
{"formula": "Ca2Mg2GeSi", "space_group": "P4mm", "property": "point defect", "of": {"defect": "Si on Ge's site"}, "method": {"name": "r²SCAN supercell at one k-point, searched from several starting structures in PBEsol, corrected for its size, and set against HSE06's band edges", "program": "VASP 6.6.1, with our DFT code for the band edges and the permittivity, and pydefect 0.10.1 for the correction"}, "notes": ["Charges from +2 to −2 were calculated, in a supercell of 48 atoms whose images lie 11.4 Å apart. There, at one mean-value k-point, away from Γ, VASP relaxed 15 defect structures with PBEsol, and then, with r²SCAN, the best at each charge that the defect held. A relaxation stops, often at its first step in the second functional, once it is predicted to gain under 4 meV more in the first or 8 meV in the second, and that gain is counted. One that runs out of steps may have up to 50 meV left. The size correction (after Kumagai and Oba) uses a static permittivity of 23 to 27 by axis, from our DFT code's perturbation theory with r²SCAN. That functional gives this crystal a direct gap of only 0.32 eV, so the permittivity is a rough one, from a coarse k-mesh that avoids the points of high symmetry.", "An electron that might trap itself beside it wasn't sought. Only the nearest neighbours are listed, so longer bonds may be left out."], "caution": "The crystal's structure or ground state is in some doubt; see the notes after the results.", "structure": {"cell": {"a": 4.391, "c": 7.295}, "sites": [["Ca", "1a", 0, 0, 0], ["Ca", "1b", 0.5, 0.5, 0.3086], ["Mg", "2c", 0.5, 0, 0.6554], ["Ge", "1a", 0, 0, 0.4214], ["Si", "1b", 0.5, 0.5, 0.8853]], "relaxed_in": "r²SCAN", "starting_structure": "a calculated one from the Open Quantum Materials Database"}, "values": {"host_band_gap_eV": 0.5, "stable_charges": [0], "transition_levels": [], "formation_energy_with_fermi_level_at_valence_band_top_eV": {"0": -0.09}, "formation_energy_with_fermi_level_in_mid_gap_eV": -0.09, "growth_for_these_energies": {"favours_the_defect": "most", "chemical_potentials_from_elements_at_0_K_eV": {"Si": 0.0, "Ge": -0.47}, "in_equilibrium_with": ["the phases into which the crystal would decompose, in its place", "solid CaMgGe from the Materials Project", "solid CaMgSi from the Materials Project"]}}, "ground_state": {"method": "r²SCAN", "program": "our DFT code", "energy_above_hull_meV_per_atom": 24, "magnetic_order": "none"}, "notes_on_the_results": {"notes": ["Aligned by the mean electrostatic potential, HSE06's valence-band top lies 0.16 eV below r²SCAN's, and its conduction-band bottom 0.06 eV above r²SCAN's, whose gap is 0.28 eV with the supercell's settings. Unless it is said below, a deep level stays put while those edges move, so its depth changes by that edge's shift.", "The defect is neutral at every Fermi level, with no level in the gap.", "At a charge of 0, it has 4 Mg at 2.76 Å and 5 Ca at 3.09 to 3.21 Å, where Ge had 4 Mg at 2.78 Å and 5 Ca at 3.07 to 3.21 Å.", "These energies put the crystal 24 meV per atom above its competing phases of other formulas, which is within the functional's error, so it is taken as level with them, which narrows the chemical potentials' range or fixes them.", "When neutral it costs about nothing, so it mixes freely with the host.", "The remaining notes are on the crystal's structure and ground state.", "In r²SCAN, a gap as narrow as this crystal's is often half the real one, or less."], "on_the_method": {"known_error": "This sort of defect wasn't checked systematically, but donors' levels deeper than 0.1 eV were 0.4 eV from measured ones on average, and anion vacancies' 0.6 eV; formation energies were 0.5 eV off for Schottky and Frenkel pairs, nearly all in halides, and a like calculation of neutral oxygen vacancies was 0.8 eV off."}}, "run_times": {"this_property": ["Our DFT code, r²SCAN single point (6 atoms, 64 k-points): 7 s on 4 vCPUs (Intel Xeon).", "Our DFT code, HSE06 single point with band energies, 6 runs (6 atoms, 108 k-points): from 31 s (bands at 4 k-points) to 97 s (bands at 6 k-points) on 16 vCPUs, summing to 6.1 min.", "Our DFT code, r²SCAN single point with band energies (6 atoms, 128 k-points, bands at 4 k-points): 9 s on 4 vCPUs (Intel Xeon).", "Our DFT code, r²SCAN DFPT permittivity and Born charges with their ground state (6 atoms, 75 k-points): 3.2 min on 4 vCPUs (Intel Xeon).", "Our DFT code, r²SCAN DFPT Γ-point phonons with their ground state (6 atoms, 75 k-points): 10 min on 4 vCPUs (Intel Xeon).", "pydefect, finite-size charge corrections, 12 runs: 2 s each on 4 vCPUs, summing to 24 s.", "Its runs, timed or not, include those on the perfect crystal, and any on an element, but not those behind its hull of competing phases."]}}